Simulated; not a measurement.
{"formula": "BiGaCrO6", "space_group": "P4_2nm", "property": "lattice thermal conductivity", "of": {"temperature_K": 600}, "method": {"name": "the phonons' Boltzmann equation with three-phonon, four-phonon and isotope scattering but none by spins, and wave-like tunnelling between branches, on forces from r²SCAN", "program": "The DFT code, phono3py 4.13 and FourPhonon 1.3, with our own scripts for the force constants", "known_error": "In our test of r²SCAN near 300 K on 7 crystals with such strongly damped phonons, it was typically a factor of 1.4 from the measured value, and mostly too low. None of those was a metal or a magnet, or held hydrogen."}, "notes": ["The crystal is taken as perfectly ordered, and any mixing of its elements on one kind of site, as in a solid solution, would usually lower the conductivity, and greatly if their masses differ widely.", "The conductivity is a mean over directions, for the perfect lattice as it is at 0 K, whether or not that survives to this temperature.", "The force constants were fitted to the forces in 40 randomly displaced supercells, with Born charges found by perturbation theory with PBEsol+U, on the crystal as relaxed in that, with a U of 2.8 eV on Cr.", "The forces are those of the antiferromagnetic state that was calculated, at 0 K. Heat that the spins carry is left out, and so is their scattering of phonons. That scattering would lower the lattice's part, above all where the spins are disordered. In our test at 300 K, MnF₂, MnO and MnTe, and NiO and Fe₂O₃ with a U, came out at 0.7 to 1.4 times their measured conductivities, but Cr₂O₃ at 3.4 times.", "The strongest bonds set the cubic forces' share, which says little of a loosely held atom.", "The carriers' medians are weighted by the heat that each mode carries, and that of the free path needn't be the product of the other two. These medians follow whichever modes still carry the heat, so more scattering can raise them.", "Branches are counted from the lowest at each wavevector.", "The phonons' mesh has 405 wavevectors, and a listed mode's share of the heat is that of all its equivalent wavevectors together. The modes nearest Γ also stand for the longer waves that the mesh misses, so their shares, and those of the lowest frequencies, depend on the mesh.", "Tunnelling between branches is in the conductivity, and is left out of the shares of the heat and of the medians.", "The heat capacity and the diffusivity too are the vibrations' alone.", "Wavevectors q are in the reciprocal axes of the conventional cell.", "The vibrations are calculated without spin–orbit coupling, which can shift them with such heavy atoms.", "The remaining notes are on the crystal's structure and ground state.", "r²SCAN can choose the wrong magnetic order, or give one to a crystal that really has none."], "caution": "Some of these results are doubtful; see the notes after them.", "structure": {"cell": {"a": 4.605, "c": 9.289}, "sites": [["Bi", "2a", 0, 0, 0], ["Ga", "2a", 0, 0, 0.3336], ["Cr", "2a", 0, 0, 0.668], ["O", "4c", 0.1806, 0.1806, 0.5037], ["O", "4c", 0.1982, 0.1982, 0.8202], ["O", "4c", 0.209, 0.209, 0.1752]], "relaxed_in": "r²SCAN", "starting_structure": "a calculated one from the Alexandria database"}, "values": {"conductivity_W_per_m_K": 3.9, "isotopically_pure_conductivity_W_per_m_K": 3.9, "conductivity_in_100_nm_grains_W_per_m_K": 3.2, "conductivity_by_axis_within_one_100_nm_grain_W_per_m_K": {"a": 3.3, "b": 3.3, "c": 2.9}, "frequency_below_which_heat_is_carried_in_100_nm_grains_cm-1": {"50%": 85, "90%": 226}, "percent_of_heat_by_the_lowest_three_branches_in_100_nm_grains": 58, "lattice_thermal_diffusivity_mm2_per_s": 1.1, "isochoric_heat_capacity_MJ_per_m3_K": 3.5, "heat_carriers": {"median_free_path_nm": 14, "median_speed_km_per_s": 3.0, "median_lifetime_ps": 3.8, "percent_of_heat_capacity_that_carries_half_the_heat": 0.75}, "frequency_below_which_heat_is_carried_cm-1": {"50%": 69, "90%": 198}, "percent_of_heat_by_frequency_cm-1": {"0 to 50": 26, "50 to 100": 44, "100 to 150": 15, "150 to 200": 5, "200 to 250": 3, "250 to 300": 2, "300 to 350": 2, "over 350": 4}, "percent_of_heat_by_branch": {"1": 25, "2": 19, "3": 22, "4": 5, "5": 10, "6": 3, "7 to 54": 16}, "modes_that_carry_the_most_heat": [{"branch": 3, "at": "q = (0, 0, 1/5)", "equivalent_wavevectors": 2, "frequency_cm-1": 54, "speed_km_per_s": 7.3, "lifetime_ps": 25, "percent_of_heat": 7.2}, {"branch": 3, "at": "q = (1/9, 0, 0)", "equivalent_wavevectors": 4, "frequency_cm-1": 48, "speed_km_per_s": 5.7, "lifetime_ps": 13, "percent_of_heat": 5.3}, {"branch": 1, "at": "q = (1/9, 0, 1/5)", "equivalent_wavevectors": 8, "frequency_cm-1": 37, "speed_km_per_s": 3.2, "lifetime_ps": 17, "percent_of_heat": 3.7}, {"branch": 3, "at": "q = (1/9, 0, 1/5)", "equivalent_wavevectors": 8, "frequency_cm-1": 68, "speed_km_per_s": 5.1, "lifetime_ps": 5.7, "percent_of_heat": 3.0}, {"branch": 1, "at": "q = (1/9, 0, 0)", "equivalent_wavevectors": 4, "frequency_cm-1": 25, "speed_km_per_s": 3.0, "lifetime_ps": 24, "percent_of_heat": 2.8}, {"branch": 2, "at": "q = (1/9, 0, 0)", "equivalent_wavevectors": 4, "frequency_cm-1": 40, "speed_km_per_s": 4.8, "lifetime_ps": 9.1, "percent_of_heat": 2.6}, {"branch": 2, "at": "q = (1/9, 0, 1/5)", "equivalent_wavevectors": 8, "frequency_cm-1": 45, "speed_km_per_s": 4.2, "lifetime_ps": 7.3, "percent_of_heat": 2.6}, {"branch": 2, "at": "q = (1/9, 1/9, 1/5)", "equivalent_wavevectors": 8, "frequency_cm-1": 52, "speed_km_per_s": 4.0, "lifetime_ps": 7.3, "percent_of_heat": 2.1}], "heat_capacity_weighted_anharmonic_linewidth_percent_of_frequency": 4.6, "cubic_forces_at_classical_thermal_displacements_percent_of_harmonic": 20, "four_phonon_percent_of_heat_carrying_phonons_scattering": 7, "tunnelling_percent_of_conductivity": 18}, "ground_state": {"method": "r²SCAN", "program": "dft", "energy_above_hull_meV_per_atom": 157, "magnetic_order": "antiferromagnetic"}, "notes_on_the_results": {"notes": ["The conductivity is the same in every direction, to within 0.1%.", "The conductivity would be 6% higher without four-phonon scattering, and unchanged in the relaxation-time approximation.", "Our own correction for the longest sound waves, which phono3py's mesh samples poorly, gives 12% of the conductivity.", "The grains' walls are taken to scatter every phonon. The conductivity in grains includes 0.71 W/(m K) of tunnelling, which was calculated again with the walls' scattering added to the modes' widths. The values by axis within one grain include tunnelling.", "Tunnelling isn't calculated again for the mean values without four-phonon scattering and with one isotope of each element, but is held at 0.71 W/(m K).", "By the fitted force constants, the lowest optical mode at Γ is 74 cm⁻¹, moving the atoms mostly perpendicular to c, with 81% of its kinetic energy on Bi; and the lowest mode of the waves that double the cell, at Z, is 47 cm⁻¹, moving the atoms mostly perpendicular to c, with 63% of its kinetic energy on Bi, 13% on O, 13% on Ga and 10% on Cr. A mode can be low because its atoms are heavy, so these shares needn't show which atom is held most loosely.", "At 600 K its phonons are strongly damped. Heat then also shifts their frequencies, which is left out, and can change the value by a third or more.", "A separate calculation of its harmonic spectrum, by frozen waves, found no imaginary mode at its own wavevectors.", "The remaining notes are on the crystal's structure and ground state.", "The ground state's band edges weren't searched for again with spin–orbit coupling, so its gap with that may be too wide.", "Without a U, the gap in r²SCAN of a compound with moments on an open d shell can be several times too narrow."]}, "run_times": {"this_property": ["Drawing of randomly displaced supercells: 3 s on 4 vCPUs (AMD EPYC).", "r²SCAN single point, 44 runs (spin-polarised): from 38 s (144 atoms, 4 k-points) to 7.2 min (180 atoms, 6 k-points) on 16 vCPUs, summing to 97 min.", "PBEsol+U single point, 2 runs (36 atoms, 32 k-points, spin-polarised): 21 to 27 s each on 4 vCPUs (AMD EPYC).", "PBEsol+U single point, 2 runs (36 atoms, spin-polarised): 11 s (100 k-points) and 12 s (128 k-points) on 16 vCPUs (AMD EPYC).", "PBEsol+U search for the lowest filling of the orbitals (36 atoms, 9 k-points, spin-polarised, light settings): 2.8 min on 4 vCPUs (Intel Xeon).", "PBEsol+U relaxation (36 atoms, 75 k-points, spin-polarised, 6 steps): 22 s on 16 vCPUs (AMD EPYC).", "PBEsol+U single point with band energies, 3 runs (36 atoms, 100 k-points, spin-polarised): from 25 s (bands at 22 k-points) to 34 s (bands at 34 k-points) on 16 vCPUs (AMD EPYC), summing to 84 s.", "PBEsol+U DFPT permittivity and Born charges with their ground state (36 atoms, 75 k-points, further k-points of its own for the field's response, spin-polarised): 62 s on 16 vCPUs (AMD EPYC).", "phono3py and FourPhonon, phonon Boltzmann transport with three-phonon scattering and randomly sampled four-phonon processes, after a fit of force constants to given forces (18 atoms, 405 three-phonon q-points): 3.1 min on 16 vCPUs (AMD EPYC).", "Together these used 28 vCPU-hours."]}}